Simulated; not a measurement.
{"formula": "Pt2Cu5", "space_group": "C2/c", "property": "plasma frequency and Fermi velocity", "method": {"name": "r²SCAN", "program": "The DFT code and BoltzTraP2 26.3.1", "known_error": "In our tests on 28 metals, its plasma frequencies missed the measured ones by 13% in the median and were mostly too high, most of all in the magnets Fe and FeSn, at 1.7 and 2.6 times the measured."}, "notes": ["BoltzTraP2 interpolated the bands from 6959 irreducible k-points. The sums over the Fermi surface are at 300 K, without spin–orbit coupling. The plasma frequency is Drude's, unscreened. All electrons are taken to have one mean free path λ, which isn't calculated. Correlations that make electrons heavier are left out."], "structure": {"cell": {"a": 11.684, "b": 4.47, "c": 6.821, "beta": 92.86}, "sites": [["Pt", "8f", 0.0766, 0.1786, 0.1048], ["Cu", "4e", 0, 0.6744, 0.25], ["Cu", "8f", 0.1478, 0.3282, 0.463], ["Cu", "8f", 0.2145, 0.169, 0.8165]], "relaxed_in": "r²SCAN", "starting_structure": "a calculated one from the Alexandria database"}, "values": {"plasma_frequency_eV": 5.11, "rms_fermi_velocity_1e5_m_per_s": 6.41, "resistivity_times_mean_free_path_1e-16_ohm_m2": 12.7, "lowest_plasma_frequency_eV": 4.37, "highest_plasma_frequency_eV": 5.86, "resistivity_times_mean_free_path_along_best_axis_1e-16_ohm_m2": 10.2, "resistivity_times_mean_free_path_along_worst_axis_1e-16_ohm_m2": 16.1}, "ground_state": {"method": "r²SCAN", "program": "dft", "energy_above_hull_meV_per_atom": 45, "magnetic_order": "none"}, "notes_on_the_results": {"notes": ["The plasma frequency is 5.86 eV along b, 5.00 along c and 4.37 normal to the bc plane, with a root mean square of 5.11. On their own k-mesh, these sums have 0.31 states per eV and atom at the Fermi level.", "The resistivity times λ is 10.2 × 10⁻¹⁶ Ω m² along b, 13.3 at 3° from c and 16.1 at 3° from the normal to the bc plane, with a harmonic mean of 12.7.", "The remaining notes are on the crystal's structure and ground state.", "Another structure of this formula, one from Alexandria in space group C2/m, lies 9 meV per atom below the crystal."]}, "run_times": {"this_property": ["r²SCAN single point with band energies, 24 runs (14 atoms, 288 k-points): from 26 s (bands at 137 k-points) to 1.9 min (bands at 580 k-points) on 16 vCPUs, summing to 23 min.", "BoltzTraP2, band interpolation and Boltzmann transport, 4 runs (14 atoms): from 10 s (7 bands, 137 irreducible k-points) to 36 s (8 bands, 2,318 irreducible k-points) on 4 vCPUs (AMD EPYC), summing to 72 s.", "BoltzTraP2, band interpolation and Boltzmann transport (14 atoms, 8 bands, 6,959 irreducible k-points): 2.1 min on 32 vCPUs (AMD EPYC).", "Together these used 7.3 vCPU-hours."]}}